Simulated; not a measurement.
{"formula": "Ti6Ir7Ga16", "space_group": "Fm-3m", "property": "electric field gradients and quadrupole couplings", "method": {"name": "r²SCAN", "program": "dft", "known_error": "These runs use's own PAW data, which differ from the ground state's."}, "notes": ["The gradients are for atoms at rest. Vzz is the tensor's principal value of largest size. A coupling is the size of eQVzz/h, for the isotope's tabulated quadrupole moment Q (Stone, IAEA, INDC(NDS)-0833, 2021). A site's number counts its element's sites in the structure's order.", "Spin–orbit coupling is left out, which can move the gradients at and beside Ir. In our tests it moved some heavy elements' by next to nothing, and Bi's in Bi₂Se₃ by over half."], "caution": "Some of these results are doubtful; see the notes after them.", "values": {"sites": {"Ti": {"Vzz_1e21_V_per_m2": 3.79, "asymmetry": 0.0, "isotope": "49Ti", "quadrupole_coupling_size_MHz": 22.6, "highest_NQR_line_MHz": 4.84}, "Ir1": {"Vzz_1e21_V_per_m2": 0.0}, "Ir2": {"Vzz_1e21_V_per_m2": -8.74, "asymmetry": 0.78, "Vzz_axis": "along ⟨110⟩", "isotope": "191Ir", "quadrupole_coupling_size_MHz": 172, "highest_NQR_line_MHz": 94.7}, "Ga1": {"Vzz_1e21_V_per_m2": 0.43, "asymmetry": 0.0, "isotope": "69Ga", "quadrupole_coupling_size_MHz": 1.8, "highest_NQR_line_MHz": 0.899}, "Ga2": {"Vzz_1e21_V_per_m2": 6.96, "asymmetry": 0.0, "isotope": "69Ga", "quadrupole_coupling_size_MHz": 28.8, "highest_NQR_line_MHz": 14.4}}}, "structure": {"cell": {"a": 12.125}, "sites": [["Ti", "24e", 0.3164, 0, 0], ["Ir", "4a", 0, 0, 0], ["Ir", "24d", 0, 0.25, 0.25], ["Ga", "32f", 0.1224, 0.1224, 0.1224], ["Ga", "32f", 0.3491, 0.3491, 0.3491]], "relaxed_in": "r²SCAN", "starting_structure": "a calculated one from the Materials Project"}, "ground_state": {"method": "r²SCAN", "program": "dft", "energy_above_hull_meV_per_atom": 74, "magnetic_order": "none"}, "notes_on_the_results": {"notes": ["At Ir2, a coarser mesh of k-points changes the gradient by 6%.", "By Löwdin's projections in the DFT code, Ir2's d orbitals hold 8.13 electrons, and dxy + dx²−y² − (dxz + dyz)/2 − dz² is +0.01, with z along the axis of Vzz. These counts move charge from anions to cations, so they compare only between sites with like neighbours, and to about 0.03 electron. A positive imbalance makes Vzz more positive, but uneven p orbitals, which aren't counted, often outweigh it.", "The gradient at Ir2 is less sure than the known error says.", "At Ti, Ga1 and Ga2, a coarser mesh of k-points may change the gradient by up to a quarter, or by 0.04 × 10²¹ V/m² where it is small."]}, "run_times": {"this_property": ["r²SCAN single point with electric field gradients (29 atoms, 6×6×6 k-mesh): 25 s on 4 vCPUs (Intel Xeon).", "r²SCAN single point with electric field gradients on a coarser k-mesh as a check (29 atoms, 5×5×5 k-mesh): 20 s on 4 vCPUs (Intel Xeon).", "r²SCAN single point (29 atoms, 6×6×6 k-mesh): 21 s on 16 vCPUs (AMD EPYC).", "Together these used 8.6 vCPU-minutes."]}}